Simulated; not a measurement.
{"formula": "RhAuAl2", "space_group": "Amm2", "property": "Bader charges", "method": {"name": "r²SCAN, with Bader's analysis of the density", "program": "our DFT code", "known_error": "In our tests on over 100 crystals, our DFT code's and VASP's mean charges of an element differed by 0.01 e in the median, and by about 0.3 e at most, in perchlorates, where our DFT code's match a calculation with all the electrons."}, "notes": ["Sites are numbered by element in the order of the structure's list, and are given only where an element's atoms differ by 0.05 e or more.", "A Bader charge is not an oxidation state: in a salt it's usually smaller, and in an alloy it also counts how the atoms share the space.", "Our own script averages the atoms' charges, and gives any maximum of the density on a bond between two like atoms of a non-metal or metalloid to those atoms.", "Electrons between the atoms, as in an electride, count as an atom's unless the density has a maximum there.", "The values leave out spin–orbit coupling."], "structure": {"cell": {"a": 2.907, "b": 3.048, "c": 13.826}, "sites": [["Rh", "2a", 0, 0, 0], ["Au", "2a", 0, 0, 0.2277], ["Al", "2b", 0.5, 0, 0.3899], ["Al", "2b", 0.5, 0, 0.6059]], "relaxed_in": "r²SCAN", "starting_structure": "a calculated one from the Alexandria database"}, "values": {"mean_charges_e": {"Rh": -2.38, "Au": -1.49, "Al": 1.94}, "charges_of_unlike_sites_e": {"Al1": 1.85, "Al2": 2.03}, "mean_basin_volumes_Å3": {"Rh": 23.8, "Au": 24.8, "Al": 6.3}}, "ground_state": {"method": "r²SCAN", "program": "our DFT code", "energy_above_hull_meV_per_atom": 84, "magnetic_order": "none"}, "run_times": {"this_property": ["Our DFT code, r²SCAN single point with Bader charges (4 atoms, 3,648 k-points): 36 s on 4 vCPUs (Intel Xeon)."]}}